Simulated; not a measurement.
{"formula": "Ge(SeO3)2", "space_group": "P2_1/c", "property": "point defect", "of": {"defect": "As on Ge's site"}, "method": {"name": "r²SCAN supercell at one k-point, searched from several starting structures in PBEsol, relaxed in VASP, given its energies by single points in our DFT code, corrected for its size, and set against HSE06's band edges", "program": "VASP 6.6.1 for the supercells' structures, with our DFT code for their energies, our DFT code for the band edges and the permittivity, and pydefect 0.10.1 for the correction", "known_error": "Twenty donors' levels were 0.15 eV from measured ones on average, but the seven deeper than 0.1 eV were 0.4 off and the worst 1.4; formation energies were 0.5 eV off for Schottky and Frenkel pairs, nearly all in halides, and a like calculation of neutral oxygen vacancies was 0.8 eV off. All those tests but the oxygen vacancies' had VASP's energies for the supercells, and not our DFT code's. The cells weren't relaxed again in our DFT code, which would usually change the energies only slightly. A capture's relaxation and emission peak are more sensitive to that."}, "notes": ["Charges from +1 to −1 were calculated, in a supercell of 72 atoms whose images lie 10.1 Å apart. There, at one mean-value k-point, away from Γ, VASP relaxed eleven defect structures with PBEsol, and then, with r²SCAN, the best at each charge that the defect held. A relaxation stops, often at its first step in the second functional, once it is predicted to gain under 4 meV more in the first or 8 meV in the second, and that gain is counted. One that runs out of steps may have up to 50 meV left. The size correction (after Kumagai and Oba) uses a static permittivity of 6.4 to 8.9 by axis.", "The remaining notes are on the crystal's structure and ground state.", "The gap in r²SCAN is typically 20 to 30% too narrow, by our tests."], "caution": "Some of these results are doubtful; see the notes after them.", "values": {"host_band_gap_eV": 5.83, "stable_charges": [1, -1], "transition_levels": [{"charges": "+1/-1", "above_valence_band_eV": 3.63, "below_conduction_band_eV": 2.2}], "formation_energy_with_fermi_level_at_valence_band_top_eV": {"+1": -2.54, "0": 1.3, "-1": 4.72}, "formation_energy_with_fermi_level_in_mid_gap_eV": 0.38, "growth_for_these_energies": {"favours_the_defect": "most", "chemical_potentials_from_elements_at_0_K_eV": {"As": -1.51, "Ge": -3.51}, "in_equilibrium_with": ["O₂ gas at 1000 K and 1 bar", "elemental Se", "solid AsO₂ from the Materials Project"]}, "capture_of_a_carrier": {"charge_before": -1, "captures": "hole", "zero_phonon_line_eV": 3.42, "relaxation_energy_eV": 1.17, "mean_phonon_energy_meV": 64, "huang_rhys_factor": 18.3, "classical_barrier_to_nonradiative_capture_eV": 1.07, "emission_peak_if_radiative_eV": 2.24, "emission_width_at_300_K_eV": 0.7}}, "structure": {"cell": {"a": 5.067, "b": 6.879, "c": 8.83, "beta": 124.1}, "sites": [["Ge", "2a", 0, 0, 0], ["Se", "4e", 0.3106, 0.1727, 0.7964], ["O", "4e", 0.1951, 0.0891, 0.242], ["O", "4e", 0.2882, 0.7128, 0.5872], ["O", "4e", 0.2839, 0.1604, 0.9828]], "relaxed_in": "r²SCAN", "starting_structure": "a calculated one from the Materials Project"}, "ground_state": {"method": "r²SCAN", "program": "our DFT code", "energy_above_hull_meV_per_atom": 0, "magnetic_order": "none"}, "notes_on_the_results": {"notes": ["Aligned by the mean electrostatic potential, HSE06's valence-band top lies 0.70 eV below r²SCAN's, and its conduction-band bottom 0.43 eV above r²SCAN's, whose gap is 4.70 eV with the supercell's settings. Unless it is said below, a deep level stays put while those edges move, so its depth changes by that edge's shift.", "The formation energies and levels are from single points in our DFT code with r²SCAN, at the same k-point, on the structures that VASP relaxed: the perfect cell's and the defect's at charges of +1, 0 and −1. The elements' energies are our DFT code's too, as the chemical potentials are. The structures, the spins, the orbitals that decide which states count and the relaxation that follows a capture are VASP's. So are r²SCAN's own gap and band edges above, and the energy by which the perfect crystal traps a carrier, which therefore compares only roughly with the energies here.", "The level (+1/−1) takes more than one electron at once (negative U), and there the charge 0 lies 0.21 eV higher.", "At a charge of +1, it has 6 O at 1.85 Å, where Ge had 6 O at 1.89 Å. At a charge of −1, it has 6 O at 2.01 to 2.21 Å, where Ge had 6 O at 1.89 Å.", "At a charge of −1 the defect can capture a hole from the valence-band top, which frees 3.42 eV. The atoms then move, by 3.7 amu^½ Å in mass-weighted distance, and give 1.17 eV to phonons, so the emission peaks at 2.24 eV. Of that relaxation, 0.31 eV is the correction for the cell's size, mostly for the ions' polarisation beyond it. The motion and its forces are only those within the cell. By the forces that set off that motion, the phonons' mean energy is 64 meV, and so the Huang–Rhys factor is 18. That makes the band 0.65 eV wide at half its height in the cold, and 0.70 eV at 300 K. The two states' parabolas cross 1.1 eV up, which is the classical barrier to capture without light. Any error in HSE06's gap passes into these energies. This capture is at the level (0/−1), 3.42 eV above the valence-band top and 2.41 eV below the conduction-band bottom. That isn't among the levels above, since the state at a charge of 0 misses being stable by 0.21 eV where it comes nearest. In that state, with one unpaired electron, it has 6 O at 1.94 to 1.98 Å, where Ge had 6 O at 1.89 Å. Stiff modes rule the phonons' mean energy, so the Huang–Rhys factor is a lower bound. The hole is taken from its band's edge, though by this method it first traps itself in this crystal, by 0.59 eV, which would lower the zero-phonon line by as much. In our tests in GaN, this method's emission peaks were 0.15 to 0.9 eV too low.", "O₂ is taken as no richer than at 1000 K and 1 bar, and all else is at 0 K. With the Fermi level less than 2.54 eV above the valence-band top, or less than 1.11 eV below the conduction-band bottom, its energy is below zero, so it would form until it had pushed the Fermi level back.", "Only the nearest neighbours are listed, so longer bonds may be left out. HSE06 often makes so wide a gap too narrow, by a few tenths of an eV or, in the widest, by over 2 eV, so levels may lie further from one edge or both than is given, and one just inside the true gap may be missed. The edges' error also passes into the formation energies of charged states, and of those with a shallow or localised carrier."]}, "run_times": {"this_property": ["Our DFT code, r²SCAN single point, 5 runs: from 8 s (18 atoms, 40 k-points) to 46 s (72 atoms, 1 k-point, spin-polarised) on 4 vCPUs, summing to 2.5 min.", "Our DFT code, HSE06 single point with band energies (18 atoms, 24 k-points, bands at 5 k-points): 74 s on 16 vCPUs (AMD EPYC).", "Our DFT code, r²SCAN single point with band energies (18 atoms, 72 k-points, bands at 4 k-points): 12 s on 4 vCPUs (AMD EPYC).", "Our DFT code, r²SCAN DFPT Γ-point phonons, permittivity and Born charges with their ground state (18 atoms, 40 k-points, further k-points of its own for the field's response): 30 s on 16 vCPUs (AMD EPYC).", "pydefect, finite-size charge corrections, 11 runs: 2 to 4 s each on 4 vCPUs, summing to 33 s.", "Its runs, timed or not, include those on the perfect crystal, and any on an element, but not those behind its hull of competing phases."]}}